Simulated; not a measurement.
{"what": "The passage of one Mn atom through graphene with a single C vacancy.", "series": ["Metals through graphene with a single C vacancy (the metal changes)", "Mn through graphene with a single C vacancy, under biaxial tension (the strain changes)", "Mn through openings in graphene (the opening changes)"], "method": "Plane-wave PAW DFT in our DFT code, with a smooth cutoff about 480 eV, Gaussian smearing of 0.05 eV, a dipole correction and a search for lower electronic states at each minimum and top. Structures, and every value that names no other method, are from r²SCAN+rVV10 on a shifted 2×2 k-mesh, at its own lattice constant. The values of HSE06+rVV10, rev-vdW-DF2, RPBE are single points at those structures, and not their own minima or saddles. HSE06's rVV10 has our DFT code's own fitted damping. RPBE has no dispersion. Each value under energies includes the change that r²SCAN+rVV10 gave on a shifted 4×4 k-mesh. The periodic cell is neutral, with one guest, and the sheet free-standing, with no substrate, metal film or field. Energies are static, with no zero-point or thermal terms, and with collinear spin and no spin–orbit coupling.", "search": "The learned potential PET-MAD-S 1.6 proposed the structures: it dropped the atom on up to ten spots of each face (or of one, where they're alike) and put it at 16 random places in the sheet, all within 2.3 Å of the defect's middle, and relaxed 12 ways through, of which 1 had its minima relaxed in DFT. The minima and tops given here were then relaxed in r²SCAN+rVV10, with every atom free and the cell fixed, the tops by a climbing elastic band. The atom was also dropped into the widest channel in r²SCAN+rVV10 itself. The path is the lowest over all those hops, which may be joined through copies by symmetry. Hops that looked far lower than the highest weren't climbed. No path was tried on which the atom stays behind in place of one of the sheet's, so a lower route may exist.", "lab_check": "The barriers are unchecked, as we found no measured one for a metal's passage through a known opening. Against related measurements, mostly on supported sheets or bulk crystals, r²SCAN+rVV10 missed two of our marks. Taking a top under the free atom's energy plus 0.3 eV as passable, it gave 4 of 5 reported outcomes (3 of them inferred with DFT's help), but not the only one that was blocked, Au at bilayer silica. For K on graphene it gave a binding 46% (0.46 eV) stronger, and a height just over 7% lower, than those on graphite, against marks of 25% and 7%. It met our marks on 6 bond lengths in graphene's holes (1.2% off on average; 4 are EXAFS fits of N-doped carbon powders) and on adatoms' sites and magnetism (5 of 6 right, but not Co's site).", "known_errors": "The search can miss a lower path or minimum. A second one, with other random starts and twice the effort, moved 5 of 58 random cases' barriers by over 0.1 eV: one down by 0.4 eV (53%), and four up by 8 to 14%. Another learned potential led DFT to a barrier over 0.1 eV lower in 2 of 27 (by 4 to 5%), and to such a deeper minimum in 1 of 28 (by 7% of its binding). Cells about twice as large moved 10 barriers by 0.05 eV on average (1.5% of their mean, but 45% of the smallest), and their binding energies by up to 7%, though the cases that depend most on the k-mesh weren't among them. In 4 cases VASP, on the same structures, differed by up to 0.02 eV in the barrier (at most 8%) and up to 0.13 eV in the binding energy (29% of that one).", "definitions": "A minimum counts if the guest has pulled none of the sheet's atoms from its place and lies within 3.1 Å of the defect's axis, or else only where no other was found. A landing is the lowest such one that an atom dropped from that side relaxed into, which can lie within the sheet, or at which the proposed paths stopped at over 0.5 Å from the middle on that side, if the way from there has the same top. A barrier is the path's top over that landing, so it leaves out the energy to get away again afterwards. The binding energy is the free atom's and the empty sheet's, less that of the deepest minimum that counts, which needn't lie on the path. A height is over the sheet's middle plane, as that lies about the atom. The solid metal is Mn started in its antiferromagnetic γ form, which in r²SCAN+rVV10 slides to bcc.", "empty_sheet": {"cell": "C71", "unstrained_lattice_constant_A": 2.455, "faces_are_alike": true, "widest_straight_channel_radius_to_the_nuclei_A": 1.4, "buckling_A": 0.01, "cell_moment_muB": {"r²SCAN+rVV10": 2.0, "HSE06+rVV10": 2.0, "rev-vdW-DF2": 1.87, "RPBE": 1.96}, "work_function_of_the_upper_face_eV": 4.51, "about": "This is the lowest form that was found from starts near the plain cut. One whose atoms have hopped to other sites could be lower.", "largest_move_as_the_opening_relaxed_A": 0.2}, "free_atom_moment_muB": {"r²SCAN+rVV10": 5.0, "HSE06+rVV10": 5.0, "rev-vdW-DF2": 5.0, "RPBE": 5.0}, "outcome": "In r²SCAN+rVV10 the opening holds the atom 5.5 eV more tightly than the perfect sheet does, so getting away costs more than passing.", "energies": {"barrier_from_above_eV": {"r²SCAN+rVV10": 2.81, "HSE06+rVV10": 2.83, "rev-vdW-DF2": 2.79, "RPBE": 2.86}, "binding_energy_eV": {"r²SCAN+rVV10": 5.89, "HSE06+rVV10": 5.12, "rev-vdW-DF2": 6.2, "RPBE": 5.48}, "top_over_the_free_atom_eV": {"r²SCAN+rVV10": -3.08, "HSE06+rVV10": -2.29, "rev-vdW-DF2": -3.41, "RPBE": -2.62}, "deepest_minimum_over_the_solid_metal_eV": {"r²SCAN+rVV10": -2.43}, "top_over_the_solid_metal_eV": {"r²SCAN+rVV10": 0.38}, "deepest_minimum_over_an_adatom_on_the_perfect_sheet_eV": {"r²SCAN+rVV10": -5.48, "HSE06+rVV10": -5.09, "rev-vdW-DF2": -6.0, "RPBE": -5.72}, "top_over_an_adatom_on_the_perfect_sheet_eV": {"r²SCAN+rVV10": -2.66, "HSE06+rVV10": -2.26, "rev-vdW-DF2": -3.21, "RPBE": -2.86}}, "agreement": {"barrier_from_above": "The 4 functionals span 0.07 eV (2% of r²SCAN+rVV10's value), and agree on the sign.", "binding_energy": "The 4 functionals span 1.08 eV (18% of r²SCAN+rVV10's value), and agree on the sign.", "top_over_the_free_atom": "The 4 functionals span 1.12 eV (36% of r²SCAN+rVV10's value), and agree on the sign."}, "rates": {"about": "log₁₀ of the passages a second of an atom at the upper landing, by Arrhenius's law with an assumed, and not calculated, attempt frequency of 10¹³ per second. It leaves out getting away on the far side, and the atom's leaving by easier ways.", "at_100_C": {"r²SCAN+rVV10": -25.0, "HSE06+rVV10": -25.2, "rev-vdW-DF2": -24.7, "RPBE": -25.6, "spread_in_decades": 0.9}, "at_400_C": {"r²SCAN+rVV10": -8.0, "HSE06+rVV10": -8.2, "rev-vdW-DF2": -7.9, "RPBE": -8.4, "spread_in_decades": 0.5}}, "landing_from_above": {"height_A": 1.17, "nearest_neighbours_A": {"C": [1.82, 1.82, 1.82]}, "guest_hirshfeld_moment_muB": 2.87, "guest_bader_charge_e": 1.02, "largest_move_of_a_sheet_atom_A": 0.5, "cell_moment_muB": {"r²SCAN+rVV10": 3.0, "HSE06+rVV10": 3.0, "rev-vdW-DF2": 3.0, "RPBE": 3.0}, "work_function_of_the_upper_face_eV": 3.88}, "top_of_the_path": {"height_A": 0.02, "nearest_neighbours_A": {"C": [1.73, 1.75, 1.75]}, "guest_hirshfeld_moment_muB": 2.85, "guest_bader_charge_e": 1.13, "largest_move_of_a_sheet_atom_A": 0.86, "cell_moment_muB": {"r²SCAN+rVV10": 3.0, "HSE06+rVV10": 3.0, "rev-vdW-DF2": 3.0, "RPBE": 3.0}, "work_function_of_the_upper_face_eV": 4.25, "energy_of_bending_the_sheet_alone_eV": 1.91}, "path": {"about": "From above to below, in r²SCAN+rVV10, without the finer mesh. Energies count from the landing from above, and the images' include the smearing's entropy.", "steps": [{"minimum_eV": 0.0, "height_A": 1.17, "nearest_neighbours_A": {"C": [1.82, 1.82, 1.82]}}, {"hop": "climbed", "top_eV": 2.82, "images_height_A": [1.17, 1.04, 0.02, -1.05, -1.17], "images_eV": [0.0, 0.29, 2.82, 0.25, 0.0], "images_cell_moment_muB": [3.0, 3.0, 3.0, 3.0, 3.0]}, {"minimum_eV": 0.0, "height_A": -1.17, "nearest_neighbours_A": {"C": [1.82, 1.82, 1.82]}}], "crosses_this_far_from_the_axis_A": 0.1}, "structures": {"about": "Cartesian positions in Å, from r²SCAN+rVV10, of the guest and of 24 of the sheet's atoms about its way.", "cell": [[14.728, 0.0, 0.0], [-7.364, 12.755, 0.0], [0.0, 0.0, 14.0]], "empty": ["C 1.19 -0.51 0.00", "C -1.14 1.99 0.00", "C 0.15 1.29 0.00", "C -1.18 3.46 0.00", "C 1.15 -1.98 0.00", "C 2.40 -2.75 0.00", "C 2.46 0.05 0.00", "C 3.68 -0.68 0.00", "C 1.28 2.10 0.00", "C 2.53 1.46 0.00", "C 0.02 4.21 0.00", "C 1.25 3.53 0.00", "C 3.66 -2.09 0.00", "C 3.73 2.15 0.00", "C -3.73 -0.74 0.00", "C -3.72 -2.15 0.00", "C -2.50 -2.86 0.00", "C -2.50 -0.04 0.00", "C -1.37 -0.79 0.00", "C -3.65 2.10 0.00", "C -2.43 1.38 0.00", "C 0.00 -4.21 0.00", "C -1.28 -2.15 0.00", "C -0.02 -2.79 0.00"], "landing_from_above": ["Mn 0.01 0.01 1.43", "C 1.32 -0.76 0.42", "C -1.24 2.15 0.23", "C 0.00 1.52 0.42", "C -1.23 3.56 0.05", "C 1.24 -2.15 0.22", "C 2.47 -2.85 0.05", "C 2.48 0.00 0.21", "C 3.70 -0.71 0.04", "C 1.24 2.15 0.21", "C 2.47 1.43 0.16", "C 0.00 4.26 0.00", "C 1.23 3.56 0.04", "C 3.69 -2.13 0.00", "C 3.69 2.13 0.02", "C -3.70 -0.71 0.07", "C -3.69 -2.13 0.03", "C -2.47 -2.85 0.07", "C -2.48 0.00 0.24", "C -1.32 -0.76 0.44", "C -3.69 2.13 0.05", "C -2.47 1.43 0.20", "C 0.00 -4.26 0.05", "C -1.24 -2.15 0.24", "C 0.00 -2.85 0.19"], "top_of_the_path": ["Mn 0.08 0.05 0.05", "C 1.43 -0.78 -0.69", "C -1.24 2.19 0.53", "C 0.04 1.65 0.77", "C -1.24 3.59 0.32", "C 1.27 -2.17 -0.47", "C 2.48 -2.87 -0.31", "C 2.52 0.01 -0.30", "C 3.73 -0.71 -0.21", "C 1.27 2.19 0.34", "C 2.46 1.42 0.02", "C 0.00 4.28 0.24", "C 1.25 3.59 0.21", "C 3.70 -2.13 -0.24", "C 3.69 2.13 0.00", "C -3.74 -0.72 0.13", "C -3.71 -2.14 0.01", "C -2.49 -2.88 -0.09", "C -2.53 -0.01 0.22", "C -1.41 -0.82 0.07", "C -3.69 2.13 0.26", "C -2.47 1.42 0.39", "C 0.00 -4.26 -0.25", "C -1.27 -2.19 -0.14", "C 0.00 -2.85 -0.33"]}, "run_times": ["relaxation with r²SCAN+rVV10 in our DFT code (2 atoms): 4 s on 8 vCPUs (AMD EPYC).", "starting structures, relaxed by the learned potential PET-MAD-S 1.6 (71 atoms): 60 s on 4 vCPUs (AMD EPYC).", "r²SCAN+rVV10 relaxations in our DFT code, with searches for lower electronic states, 17 runs (71 to 72 atoms): 144 to 822 s each on 16 vCPUs (AMD EPYC, Intel Xeon).", "a search for resting places and paths, by the learned potential PET-MAD-S 1.6 (72 atoms): 615 s on 8 vCPUs (AMD EPYC).", "r²SCAN+rVV10 climbing elastic band in our DFT code, with a search for lower electronic states at its top, 2 runs (72 atoms): 622 to 2,026 s each on 16 vCPUs (AMD EPYC, Intel Xeon).", "single points in our DFT code, with searches for lower electronic states, by r²SCAN+rVV10, rev-vdW-DF2, RPBE, 4 runs (1 to 72 atoms): 38 to 686 s each on 16 vCPUs (AMD EPYC, Intel Xeon).", "HSE06+rVV10 single point in our DFT code, started from r²SCAN+rVV10's, with searches for lower electronic states, 4 runs (1 to 72 atoms): 14 to 35 s each on one H200.", "single points in our DFT code, with searches for lower electronic states, by r²SCAN+rVV10 (71 atoms): 136 s on 16 vCPUs (AMD EPYC).", "r²SCAN+rVV10 relaxation of the solid metal in our DFT code (2 atoms): 13 s on 8 vCPUs (AMD EPYC)."]}